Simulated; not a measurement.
{"formula": "LaPdGa3", "space_group": "Cmcm", "property": "orbital make-up of the electronic states", "method": {"name": "r²SCAN, with Löwdin's projections of the states", "program": "our DFT code", "known_error": "In our tests on 61 crystals, our DFT code and VASP agreed within 0.05 eV on a centre and 1 point on a share nine times in ten, but another choice of orbitals often changes a share by 10 to 60% of itself, and typically moves a centre by 0.1 eV, or by 0.3 for an early metal's d and 0.7 for a metal's p."}, "notes": ["Our DFT code projects the states on free atoms' orbitals, made orthogonal by Löwdin's method, and our own script averages over energy, so counts and shares are approximate.", "A shell's centre is the mean energy of the middle 80% of its filled states, over all its element's atoms, and its marks are the means around their 10% and 90% points. Its count includes its share of the bonds, so a formally empty shell has one too.", "Energies are from the Fermi level, and states are counted down to −12 eV, or −17 for La 5d, Ga 4s and Ga 4p. A shell may have gaps between its marks, so its centre is a mean and needn't be a level. Weight in a distant band can pull a mark far out, and the centre too.", "Densities of states are of both spins, and are converged to about 5%, except beside narrow peaks and in dips. Those at the Fermi level are averaged over about 0.1 eV, so beside a steep edge they take in its tail.", "The rest of the states lies in shells that aren't named, such as most elements' outer s, or in no orbital, as between the atoms. Most metals' empty p shells aren't projected on, so their neighbours' counts and shares take in part of that weight.", "The d shell of La is wide enough to take in part of the neighbours' states, so its weight in the filled states and at the Fermi level can be too high.", "The f shell of La is empty in the free atom, so its count is mixed in from other states, and its weight in the filled states and at the Fermi level depends much on the projection."], "values": {"filled_shells": {"La 5d": {"electrons_per_atom": 2.1, "centre_eV": -2.5, "lower_mark_eV": -6.8, "upper_mark_eV": -0.4}, "La 4f": {"electrons_per_atom": 0.2, "centre_eV": -1.74, "lower_mark_eV": -5.0, "upper_mark_eV": -0.2}, "Pd 4d": {"electrons_per_atom": 9.2, "centre_eV": -3.55, "lower_mark_eV": -4.9, "upper_mark_eV": -2.2}, "Ga 4s": {"electrons_per_atom": 1.1, "centre_eV": -6.52, "lower_mark_eV": -9.7, "upper_mark_eV": -2.3}, "Ga 4p": {"electrons_per_atom": 2.0, "centre_eV": -3.18, "lower_mark_eV": -7.7, "upper_mark_eV": -0.8}}, "states_at_the_fermi_level_per_eV_per_atom": 0.42, "mean_states_per_eV_per_atom_in_ranges_from_the_fermi_level": {"−1.5 to 0 eV": 0.45, "−0.3 to 0 eV": 0.37, "0 to 0.3 eV": 0.36, "0 to 1.5 eV": 0.35}, "shares_at_the_fermi_level_percent": {"Ga 4p": 39, "La 5d": 33, "Pd 4d": 12, "Ga 4s": 7, "La 4f": 5, "the rest": 4}, "states_at_the_fermi_level_per_eV_per_atom_of_its_element": {"La 5d": 0.68, "La 4f": 0.11, "Pd 4d": 0.25, "Ga 4s": 0.045, "Ga 4p": 0.27}}, "structure": {"cell": {"a": 6.423, "b": 10.351, "c": 5.939}, "sites": [["La", "4c", 0, 0.2328, 0.25], ["Pd", "4c", 0, 0.9029, 0.25], ["Ga", "4c", 0, 0.6604, 0.25], ["Ga", "8e", 0.2824, 0, 0]], "relaxed_in": "r²SCAN", "starting_structure": "a calculated one from the Alexandria database"}, "ground_state": {"method": "r²SCAN", "program": "our DFT code", "energy_above_hull_meV_per_atom": 0, "magnetic_order": "none"}, "notes_on_the_results": {"notes": ["Within 1.5 eV of the Fermi level the density of states, per eV and atom and averaged over about 0.1 eV, is highest (0.75) at −1.25 eV. It stays above half of that from −2.48 to −0.83 eV, which reaches beyond those 1.5 eV. Within 1.5 eV of the Fermi level it is lowest (0.24) at +1.10 eV.", "The remaining notes are on the crystal's structure and ground state.", "An estimate puts this formula's other structure higher. It rests on a stored DFT result in ABINIT's r²SCAN, shifted by a fit to the scale of our DFT code's r²SCAN. Only the shift depends on a structure that a learned potential relaxed."]}, "run_times": {"this_property": ["Our DFT code, r²SCAN single point with density of states (10 atoms, 294 k-points, 1,584-point k-mesh for the density of states): 29 s on 16 vCPUs (AMD EPYC)."]}}